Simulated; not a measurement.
{"formula": "BaEuMgTe3", "space_group": "Cmcm", "property": "relaxed structure and formation energy", "method": {"name": "r²SCAN+rVV10", "program": "dft"}, "notes": ["A learned potential took the relaxation's first steps, and DFT finished it. No distortion of lower symmetry was looked for, except any that an order of spins or orbitals brings, so the crystal may be unstable against one.", "The hull is built from a list of measured and predicted phases of these elements, in the same method. Most of those were relaxed by a learned potential and then loosely by DFT, which in a few left the potential's cell as it was.", "A label such as Te1 counts that element's sites, in the structure's order.", "Our list of phases has no other structure of this formula, so none was compared.", "r²SCAN can make the volume of a compound of divalent Eu 5% too small."], "caution": "Some of these results are doubtful; see the notes after them.", "values": {"formation_energy_eV_per_atom": -1.672, "energy_above_hull_meV_per_atom": 37, "cohesive_energy_eV_per_atom": 4.0, "band_gap_eV": 0.0, "states_at_fermi_level_per_eV_per_atom": 0.05, "unenhanced_sommerfeld_coefficient_mJ_per_K2_per_mol_of_atoms": 0.12, "density_g_per_cm3": 5.45, "volume_Å3_per_atom": 35.39, "magnetic_order": "ferromagnetic", "kind_of_order_is_decided_in_this_method": false, "net_moment_μB_per_formula_unit": 7.0, "formation_energy_with_spin_orbit_eV_per_atom": -1.663, "band_gap_with_spin_orbit_eV": 0.0, "states_at_fermi_level_with_spin_orbit_per_eV_per_atom": null, "dimensions_of_bonding": 3, "is_polar": false, "nearest_neighbours_Å": {"Mg–Te": 2.76, "Eu–Te": 3.24, "Ba–Te": 3.52}, "neighbours": {"Ba": "8 Te (2 at 3.52, 4 at 3.57 and 2 at 4.20 Å) and 2 Mg at 4.04 Å [1 more Te at 4.96 Å]", "Eu": "6 Te (2 at 3.24 and 4 at 3.27 Å) [EuTe₆ octahedron]", "Mg": "4 Te (2 at 2.76 and 2 at 2.85 Å) [MgTe₄ tetrahedron, angles 104 to 111°]", "Te1": "2 Mg at 2.85 Å (109° apart), 2 Eu at 3.24 Å and 2 Ba at 3.52 Å", "Te2": "1 Mg at 2.76 Å, 2 Eu at 3.27 Å and 3 Ba (2 at 3.57 and 1 at 4.20 Å)"}, "shortest_distances_of_other_pairs_Å": {"Eu–Mg": 3.83}, "lowest_mixture_of_other_formulas": [{"formula": "Ba2MgTe3", "space_group": "Pnma", "share_of_atoms": 0.5, "formation_energy_eV_per_atom": -1.759, "structure_is_from": "Alexandria"}, {"formula": "EuTe", "space_group": "Fm-3m", "share_of_atoms": 0.333, "formation_energy_eV_per_atom": -1.973, "structure_is_from": "the Materials Project"}, {"formula": "MgTe", "space_group": "P6_3mc", "share_of_atoms": 0.167, "formation_energy_eV_per_atom": -1.029, "structure_is_from": "the Materials Project"}], "energy_above_that_mixture_meV_per_atom": 37}, "structure": {"cell": {"a": 4.635, "b": 15.219, "c": 12.042}, "sites": [["Ba", "4c", 0, 0.2474, 0.25], ["Eu", "4a", 0, 0, 0], ["Mg", "4c", 0, 0.53, 0.25], ["Te", "4c", 0, 0.9216, 0.25], ["Te", "8f", 0, 0.3585, 0.5691]], "relaxed_in": "r²SCAN+rVV10", "before_relaxation": {"source": "a calculated one from the Open Quantum Materials Database", "space_group": "Cmcm", "cell": {"a": 4.669, "b": 15.41, "c": 12.195}, "sites": [["Ba", "4c", 0, 0.2434, 0.25], ["Eu", "4a", 0, 0, 0], ["Mg", "4c", 0, 0.527, 0.25], ["Te", "4c", 0, 0.9197, 0.25], ["Te", "8f", 0, 0.3616, 0.5708]]}}, "notes_on_the_results": {"notes": ["The values with spin–orbit coupling rest on a further run, with no atom moved and the spins started along c. All the others leave it out. The states vary steeply with energy near the Fermi level, so their average can be far from the density at that level itself.", "The states at the Fermi level are averaged over about 0.1 eV. Its bands overlap so little that this average may be what gives it most of them, so they and the Sommerfeld coefficient are only rough.", "Through its 8 Te, Ba shares faces with 2 Ba, edges with 4 Ba, 6 Eu and 3 Mg, and corners with 4 Eu and 4 Mg. Through its 6 Te, Eu shares edges with 6 Ba, 2 Eu and 4 Mg, and corners with 4 Ba and 2 Eu (Eu–Te–Eu 137°). Through its 4 Te, Mg shares edges with 3 Ba and 4 Eu, and corners with 4 Ba and 2 Mg (Mg–Te–Mg 109°).", "The formation energy is relative to bcc Ba, distorted bcc Eu (antiferromagnetic in r²SCAN+rVV10), hcp Mg and trigonal Te.", "The magnetic order is undecided, since the lowest states are too close to rank with confidence.", "Any gap is under 0.05 eV, as the valence and conduction bands touch or nearly do. r²SCAN puts europium's filled 4f states too high, which often closes a gap, and then makes its magnetic order unreliable. In that functional the crystal's electrons nearly fill whole bands, so the real one may well be a semiconductor.", "With spin–orbit coupling it has no gap, as the valence and conduction bands, of both spins together, touch. Without it there is none, as they touch.", "r²SCAN+rVV10 can choose the wrong magnetic order in a metal."], "on_the_method": {"known_error": "On compounds with a large volume per atom in our tests, it missed measured formation enthalpies by 0.06 eV per atom and volumes by 1.7% on average. Its competing phases and elements may have used any of our builds. Put on one zero, their energies agreed within 0.13 meV per atom in nine of ten, but about one magnetic run in fifty ended in another state."}}, "run_times": {"relaxation_and_ground_state": ["The learned potential PET-OMat, first guess at the structure, which DFT may not use (12 atoms): 12 s on 4 vCPUs (AMD EPYC).", "r²SCAN+rVV10 single point (12 atoms, 24 k-points, spin-polarised): 30 s on 4 vCPUs (Intel Xeon).", "r²SCAN+rVV10 single point, 9 runs (spin-polarised, light settings): from 11 s (12 atoms, 96 k-points) to 48 s (24 atoms, 48 k-points) on 16 vCPUs (Intel Xeon), summing to 4.3 min.", "r²SCAN+rVV10 relaxation, 4 runs (spin-polarised): from 29 s (12 atoms, 216 k-points, 2 steps) to 60 s (24 atoms, 108 k-points, 2 steps) on 16 vCPUs, summing to 3.1 min.", "r²SCAN+rVV10 single point with band energies, 5 runs (12 atoms, 216 k-points, spin-polarised): from 16 s to 56 s (both of those: bands at 6 k-points) on 16 vCPUs, summing to 3.2 min.", "r²SCAN+rVV10 single point with density of states (12 atoms, 81 k-points, 648-point k-mesh for the density of states, spin-polarised): 93 s on 16 vCPUs (Intel Xeon).", "r²SCAN+rVV10+SOC single point with density of states (12 atoms, 81 k-points, 648-point k-mesh for the density of states): 16 min on 16 vCPUs (Intel Xeon).", "r²SCAN+rVV10+SOC single point with band energies (12 atoms, 81 k-points, bands at 10 k-points): 88 s on 16 vCPUs (Intel Xeon).", "Together these used 7.8 vCPU-hours."]}}